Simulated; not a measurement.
{"formula": "CaCrAl11", "space_group": "C2/m", "property": "magnetic moments under pressure", "method": {"name": "r²SCAN, from cells of slightly less and more volume with the shape and atoms relaxed, at 0 K", "program": "dft", "known_error": "In our tests of r²SCAN on three strongly magnetic metals, the net moment's fall with pressure was within 12% of the measured one in two of them, but three times too small in YFe₂, and in 29 crystals whose d ln m/d ln V was 1 or more, another meta-GGA found no magnetic order in half, and typically differed by a factor of two in the rest."}, "notes": ["The remaining notes are on the crystal's structure and ground state.", "r²SCAN puts the magnetic metals Cr, Fe and Co too low in energy beside many of their compounds, so one that has been made can seem unstable, most of all where that element is among its competing phases.", "r²SCAN can give a metal moments that are too large, or that the real one lacks, and can choose the wrong order."], "structure": {"cell": {"a": 5.23, "b": 12.858, "c": 7.086, "beta": 111.58}, "sites": [["Ca", "2a", 0, 0, 0], ["Cr", "2d", 0, 0.5, 0.5], ["Al", "2c", 0, 0, 0.5], ["Al", "4e", 0.25, 0.25, 0], ["Al", "8j", 0.1062, 0.3908, 0.2253], ["Al", "8j", 0.1921, 0.1734, 0.3602]], "relaxed_in": "r²SCAN", "starting_structure": "a calculated one from the Alexandria database"}, "values": {"log_moment_slope_with_log_volume": 2.29, "hydrostatic_bulk_modulus_GPa": 78.8}, "ground_state": {"method": "r²SCAN", "program": "dft", "energy_above_hull_meV_per_atom": 30, "magnetic_order": "antiferromagnetic"}, "notes_on_the_results": {"notes": ["With 2% less and more volume (steps of 0.02 in ln V), and the shape and atoms relaxed, in the same magnetic order, the pressure changes by +1.65 and −1.51 GPa, which is a bulk modulus of 78.8 GPa. Each 1% of volume changes a by 0.32%, b by 0.28% and c by 0.39%, and the angles too.", "The integral of the spin density's size, which is 0.27 μB per atom, changes by −4.75% when squeezed and by +4.43% when stretched, so d ln m/d ln V is 2.29."]}, "run_times": {"this_property": ["r²SCAN relaxation in a fixed cell, 9 runs (26 atoms, 192 k-points, spin-polarised): from 26 s (1 step) to 53 s (3 steps) on 16 vCPUs, summing to 5.5 min."]}}